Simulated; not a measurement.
{"fragment": "HCOO", "formula": "CHO2", "covered_by": "chd*, 2 in the cell, or 1.3 a nm²", "abbreviations": {"chd": "1,3-cyclohexadiene, C6H8"}, "face": "Ru(0001)", "about": "Part of a network of reactions for the thermal atomic layer deposition of Ru on itself. The slab was cut from the crystal at rev-vdW-DF2's lattice (a = 2.711, c = 4.276 Å), and is 6.4 Å thick, with its lowest 50% of atoms held. In rev-vdW-DF2's tests of this slab with Cl, CO and an adatom, a finer k-mesh than the energies' moved an energy of adsorption by up to 0.01 eV (0.5%), a wider cell (where the site was the same) by 0.01 eV (0.6%), and more held layers by 0.07 eV (3.3%), where the percentages are of those energies' mean size.", "method": "Plane-wave PAW DFT in our DFT code. rev-vdW-DF2 made the structures and vibrations, from starts that learned potentials proposed, and r²SCAN+rVV10, optB88-vdW and RPBE are single points on those structures. optB88-vdW is close kin to rev-vdW-DF2, so their agreement shows little. RPBE has no dispersion, so it binds large fragments too weakly, to the slab and to each other. A star marks what is adsorbed. Energies are electronic, with no zero-point energy unless they say so. PET-MAD ran with D3 dispersion. The slab is Ru100, with its lowest 50 atoms held, in a cell of 1.59 nm² by 22.5 Å, with a dipole correction. Its k-mesh is 2×2 shifted for structures and 3×3 shifted for energies, which are extrapolated from a Gaussian smearing of 0.2 eV. Each energy had a search for lower electronic states. rev-vdW-DF2's also tested for a magnet, and the other methods have spin only where it found one. In a bond or a structure the slab's atoms are marked (s) and the layer's (l), and z is from the slab's highest atom under the layer alone. Atoms count as bonded within 1.22 times the sum of their covalent radii plus 0.1 Å, and hollows of different stacking aren't told apart. Wavenumbers are with the slab held still, so by the reduced mass the stretch of a bond to one of its atoms is too low, by up to about half where that atom is much the lighter. The layer is held still too, so the stretch of a heavy atom's bond to one of its light atoms can be several times too low. The layer's copies are spectators, and whatever the equation names is added to them. Every structure has that same count, which stay whole on the slab but are arranged anew, and its energy is taken against the layer alone, as its own search arranged it, which needn't be the lowest way. What is added can squeeze the spectators into the rest of a small cell, which can cost more than on a wide face at this coverage. Only a metal atom that is added, bare or in a complex, may bond to spectators, and not if one of its ligands is their like. Any other bond to one counts as another species, and so as another step. Whether such a layer would form, or last at a process's temperature, isn't tested here.", "the_layer_alone_in_rev-vdW-DF2": {"copies_by_their_bonds": {"C to 1 Ru (×3); C to 2 Ru; H to 1 Ru": 2}}, "known_errors": ["Against 9 binding energies of H, O and small molecules on Ru, Rh and Ir, derived from measurements, the mean absolute error was 0.33 eV (29% of the mean size) in rev-vdW-DF2, 0.49 (43%) in r²SCAN+rVV10, 0.33 (29%) in optB88-vdW and 0.29 (25%) in RPBE. In rev-vdW-DF2, all of them were too strong. RPBE's error is mostly that of NH₃ and two alkanes, which it binds too weakly or not at all. In rev-vdW-DF2, 7 differences between them of over 0.2 eV (0.61 on average) were 25% off, and 100% had the right sign. So rev-vdW-DF2 missed our pass mark (0.2 eV and 25%, with differences under 50% off and 85% right in sign). Trends between faces are barely tested. No measured case had a halogen, a precursor or a large ligand, or was on Mo or a compound.", "That check is of clean faces. Among spectators only two values were checked, water's binding among O on Ru and CO's barrier to burning among O on Rh (with 0.44 of a layer, against the measured 0.5), and the mean absolute error was 0.18 eV (20% of the mean size) in rev-vdW-DF2, 0.33 (37%) in r²SCAN+rVV10, 0.18 (21%) in optB88-vdW and 0.27 (30%) in RPBE. These are too few for a pass.", "A lower arrangement may exist. A fragment that is no step's reactant has seldom had such a start.", "Of 161 random states and tops on covered faces, a search twice as long from another seed found one lower by over 0.1 eV for 29 (18%), by 1.12 eV at most, and only a higher one for 25. It found one for 1 of the 2 that had none.", "In 14 random cases with no spin in the narrower cells, VASP's r²SCAN+rVV10 gave the saddles' heights over their two ends within 0.008 eV of this program's on average (1.0% of their mean size), and 0.04 eV at worst."], "search": "The learned potential PET-MAD relaxed 73 starts, and then 32 changes to the lowest. Some were set aside, as a spectator broke up (1 start). Another learned potential relaxed the lowest again. DFT relaxed 4 of the proposed structures.", "reaction": "2 H2O(g) + CH4(g) → HCOO* + 3.5 H2(g)", "its_energy_eV": {"covered": {"rev-vdW-DF2": 0.6, "r²SCAN+rVV10": 0.62, "optB88-vdW": 0.46, "RPBE": 1.63, "range": "1.17 eV, 141% of their mean size (0.16 eV without RPBE)", "signs": "agree"}, "clean": {"rev-vdW-DF2": 0.67, "r²SCAN+rVV10": 0.73, "optB88-vdW": 0.54, "RPBE": 1.57}}, "rise_from_the_clean_face_eV": {"rev-vdW-DF2": -0.07, "r²SCAN+rVV10": -0.11, "optB88-vdW": -0.07, "RPBE": 0.06, "range": "0.17 eV, of values near zero (0.04 eV without RPBE)", "signs": "differ, but only by RPBE's"}, "in_rev-vdW-DF2": {"bonded": "O to 1 Ru (×2)", "bonded_on_the_clean_face": "O to 1 Ru (×2)", "bonds_to_the_slab_Å": {"O1–Ru(s)": [2.14], "O4–Ru(s)": [2.13]}, "own_bonds_Å": {"O1–C2": 1.27, "C2–H3": 1.11, "C2–O4": 1.26}, "bader_charge_e": -0.64, "bader_charges_e": {"O1": -1.14, "C2": 1.57, "H3": 0.06, "O4": -1.13}, "work_function_eV": {"the_layer_alone": 4.05, "with_it": 3.92}, "wavenumbers_cm-1": "96 137 146 297 317 331 742 948 1293 1326 1506 2919", "to_the_nearest_spectators_Å": ["O1–H(l) 2.38", "O1–H(l) 2.64"], "structure_Å": "O1 0.00 0.00 2.03; C2 0.58 -0.98 2.59; H3 0.58 -0.98 3.70; O4 1.15 -1.96 2.03; Ru(s) -0.09 0.22 -0.10; Ru(s) 1.27 -2.12 -0.09; H(l) -0.23 2.35 2.38; H(l) -2.56 0.51 1.71"}, "notes": ["Some of the clean face's values are from a cell of another width."], "run_times": ["a search for a fragment's layers with the learned potential PET-MAD (226 atoms): 4,389 s on 16 vCPUs (AMD EPYC).", "anneals by molecular dynamics, and relaxations with a learned potential, and not DFT (128 atoms): 90 s on one shared H100.", "relaxations with a learned potential, and not DFT, 2 runs (128 to 132 atoms): 2 s each on one shared H100.", "rev-vdW-DF2 relaxation of a slab in our DFT code, 9 runs (128 to 132 atoms): 203 to 955 s each on 16 vCPUs (AMD EPYC, Intel Xeon).", "rev-vdW-DF2 single point on a slab in our DFT code, with a search for lower electronic states, 4 runs (128 to 132 atoms): 69 to 1,629 s each on 16 vCPUs (AMD EPYC, Intel Xeon).", "a search for a fragment's poses with the learned potential PET-MAD (104 atoms): 648 s on 16 vCPUs (AMD EPYC).", "a search for a fragment's poses among spectators with the learned potential PET-MAD (132 atoms): 470 s on 16 vCPUs (Intel Xeon).", "r²SCAN+rVV10 single point on a slab in our DFT code, with a search for lower electronic states, 2 runs (128 to 132 atoms): 467 to 557 s each on 16 vCPUs (Intel Xeon).", "optB88-vdW single point on a slab in our DFT code, with a search for lower electronic states, 2 runs (128 to 132 atoms): 107 to 170 s each on 16 vCPUs (AMD EPYC, Intel Xeon).", "RPBE single point on a slab in our DFT code, with a search for lower electronic states, 2 runs (128 to 132 atoms): 98 to 175 s each on 16 vCPUs (Intel Xeon).", "rev-vdW-DF2 force constants of an adsorbate by finite differences in our DFT code (132 atoms): 931 s on 16 vCPUs (Intel Xeon)."]}